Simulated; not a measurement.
{"material": "amorphous SiO₂/largely crystalline HfO₂ with an oxide layer of 75% Tc and 25% Zr", "family": "dipole layers between amorphous silica and largely crystalline hafnia", "design": {"dopant": "Tc", "codopant": "Zr", "share": 25}, "added_cations_1e14_per_cm2": {"Tc": 5.44, "Zr": 1.81}, "method": "Learned potentials made this structure. NEP89 quenched the two films, and PET-MAD relaxed them, and then, with every mass set to 25 u, melted the middle of the stack at 5000 K, held it at 3200 K for 4.5 ps, cooled it to 1400 K in 9 ps and then to 100 K, and relaxed it. r²SCAN at 500 eV (PAW, Γ point, dipole correction) then relaxed it for up to 12 steps, towards 0.12 eV/Å. Atoms tagged 0 stayed where the potentials put them, and those tagged 2 moved as one body. The undoped stacks' and crystalline oxides' values were calculated beforehand in the DFT code, with the same PAW files. A threshold shift is the vacuum step of a blank, which is the same stack with a layer of HfO₂, less this stack's. In trials with Tc alone, no chain of bonds joined the silica to the hafnia in 8 of 11 cells. The shift of such a cell is that of two separate faces with the oxide between them, and not of a bonded gate stack.", "check_against_measurements": "This method missed its check: for six elements, differences between mean shifts were 0.32 V off, where 0.25 was allowed and predicting no change gives 0.44. That supports a large change's direction, and not its size. The other quantities are unchecked. No measured shift was compared for Tc. No measured shift was compared for Zr.", "limits": "There is no silicon channel, gate metal or fixed charge, and the layer was put at the interface by hand. The potentials have no explicit long-range electrostatics. PET-MAD's energies favour large dipoles more than r²SCAN's do, so it probably exaggerates differences between layers. The slab's free faces can set its gap. The melt's height is fixed by an assumed volume for each oxide, which the added thickness mostly repeats.", "note": "This is one small glass. Its step scatters from glass to glass by 0.6 to 1.2 V, depending on the layer, so only the mean of many is a prediction. A state's shares are as the DFT code divides it among the atoms, and another division would give other shares.", "zero_of_the_shifts": "The blank only adds HfO₂ to HfO₂, which should shift nothing, yet its vacuum step lies 0.26 ± 0.05 V from that of the stack with no layer, for an unknown cause. So the zero of these shifts is unsure by about that much, and those from the blank were mostly more negative than the measured ones. This layer's mean shift is negative from the blank and positive from the stack with no layer, so the calculation doesn't show which way it moves a threshold.", "left_out_of_the_mean_because": "the gap was under 0.2 eV", "r2SCAN": {"vacuum_step_hafnia_less_silica_eV": -1.445, "slab_gap_eV": 0.034, "highest_filled_state_shares": {"O": 0.92, "Si": 0.05, "Hf": 0.0, "Tc": 0.03, "Zr": 0.0}, "lowest_empty_state_shares": {"O": 0.5, "Si": 0.01, "Hf": 0.01, "Tc": 0.48, "Zr": 0.0}, "threshold_shift_V": 0.075, "largest_force_left_eV_per_angstrom": 0.109, "dopants": {"Tc": {"effective_coordination_number": 3.88, "oxygen_bond_angstrom": 1.714, "share_of_its_oxygens_on_Si": 0.04, "share_of_its_oxygens_on_Hf": 0.42}, "Zr": {"effective_coordination_number": 4.06, "oxygen_bond_angstrom": 1.987, "share_of_its_oxygens_on_Si": 0.56, "share_of_its_oxygens_on_Hf": 0.22}}, "Si_O_Si_bridges": 43, "oxygens_on_one_Si": 10, "O_O_bonds": 0}, "structure_from_the_learned_potentials": {"cell_angstrom": [10.5, 10.5, 32.0], "elements": "O O Si O O O O Si Si O O Si O O O Si O O Si Si Si O O Si O O O Si O O Si Si O O O O O Si Si O O O Si Si O O Si O O Si O O O O O O O O O Si O Si Si O O O O Si Si O O Si Hf O O O Hf Hf O O O Hf O Hf O Hf Hf O O Hf Hf O O O O Hf O O O O Hf Hf O Hf Hf O O O O O O O O O Hf Hf Hf Hf O O O O O Hf O O Hf O O O O Hf O O O Hf Hf O O O Hf O O O O O O O O O Tc Zr O O Zr O O O O O O O O O O O O Tc O Tc Tc O O Tc O O Tc", "tags": "100010111010110001101101111100110011101101010001000101011110010100001000112212121111212222222122211212122112112211121222122111111112122211221221111111111111111111111111111111111", "positions_angstrom": [[9.518, 2.355, 11.083], [0.514, 7.755, 8.247], [7.578, 5.099, 6.285], [5.448, 2.96, 7.64], [10.124, 10.218, 11.182], [6.96, 9.418, 6.068], [0.661, 7.166, 17.259], [7.394, 5.194, 12.921], [2.63, 0.546, 9.7], [1.35, 4.02, 5.701], [4.41, 2.54, 12.18], [0.034, 3.964, 6.685], [1.261, 1.345, 9.919], [4.695, 0.182, 13.299], [3.249, 5.728, 5.931], [6.077, 6.374, 8.539], [7.47, 6.648, 5.712], [9.852, 6.068, 9.952], [10.174, 1.145, 10.324], [3.808, 7.034, 6.695], [4.701, 3.99, 11.51], [6.138, 4.549, 12.11], [5.039, 7.69, 5.866], [8.906, 9.266, 11.614], [1.019, 6.119, 12.01], [8.406, 9.542, 13.146], [5.908, 0.792, 10.946], [4.932, 7.811, 10.807], [6.71, 7.757, 7.972], [0.316, 5.029, 7.877], [6.403, 10.166, 9.871], [4.581, 0.951, 11.87], [4.504, 6.445, 8.069], [2.979, 3.756, 7.772], [0.084, 0.878, 16.363], [3.29, 0.254, 11.162], [8.81, 6.086, 18.351], [4.164, 3.02, 8.596], [9.925, 6.238, 11.549], [9.434, 7.742, 11.819], [4.05, 3.232, 5.448], [1.956, 5.874, 9.624], [5.555, 2.891, 6.033], [9.645, 6.403, 16.993], [9.461, 0.794, 8.879], [3.743, 1.508, 9.005], [9.966, 0.881, 7.35], [5.187, 9.067, 9.811], [0.534, 10.145, 7.037], [2.902, 4.169, 6.181], [2.411, 9.718, 8.777], [5.884, 6.587, 10.176], [6.595, 4.036, 5.521], [2.266, 1.877, 18.094], [0.008, 2.388, 7.073], [7.706, 9.425, 10.519], [5.324, 8.31, 12.306], [3.369, 7.407, 11.009], [7.33, 6.724, 20.452], [0.559, 6.25, 8.888], [9.084, 4.483, 6.12], [4.769, 9.088, 13.627], [1.488, 8.949, 7.691], [4.691, 3.841, 9.9], [8.576, 0.774, 6.54], [6.12, 1.372, 5.858], [6.996, 5.216, 7.821], [7.029, 0.372, 6.794], [2.443, 6.078, 11.156], [2.605, 8.134, 6.805], [6.599, 0.377, 8.419], [6.583, 7.89, 6.348], [1.746, 0.432, 22.229], [2.011, 2.499, 15.353], [6.505, 5.562, 26.543], [1.586, 0.314, 24.737], [1.073, 7.593, 22.371], [2.697, 9.061, 25.019], [8.011, 0.587, 17.893], [9.363, 3.812, 24.539], [0.149, 1.676, 22.795], [6.922, 3.678, 22.143], [5.592, 6.288, 15.587], [1.241, 3.216, 19.518], [4.063, 2.064, 26.508], [9.318, 5.495, 20.273], [0.111, 0.31, 26.125], [4.116, 0.314, 24.543], [9.312, 2.063, 26.499], [2.7, 2.063, 25.028], [7.947, 5.561, 25.016], [9.31, 5.566, 26.495], [6.506, 9.057, 26.544], [2.617, 2.153, 22.945], [1.254, 2.062, 26.552], [5.362, 0.308, 26.128], [4.114, 3.811, 24.544], [2.412, 9.049, 22.902], [2.274, 4.606, 17.576], [6.832, 3.809, 24.737], [6.902, 7.397, 22.287], [5.36, 7.308, 26.122], [4.394, 8.805, 19.518], [5.361, 3.81, 26.129], [7.949, 2.06, 25.021], [10.316, 3.863, 21.108], [5.342, 4.598, 21.112], [1.583, 3.812, 24.738], [6.351, 4.445, 17.459], [7.284, 4.379, 14.455], [9.361, 7.31, 24.532], [6.833, 0.31, 24.734], [7.508, 5.506, 22.859], [9.989, 2.478, 18.556], [1.984, 8.08, 15.486], [0.108, 3.811, 26.127], [6.203, 5.424, 19.422], [2.697, 5.563, 25.022], [1.253, 5.564, 26.546], [9.365, 0.315, 24.537], [0.399, 9.133, 14.736], [4.111, 7.309, 24.538], [6.506, 2.058, 26.548], [2.085, 6.37, 18.66], [7.948, 2.083, 22.863], [7.981, 9.075, 22.891], [9.099, 0.339, 22.478], [6.136, 7.172, 18.077], [4.34, 1.501, 16.401], [2.114, 5.628, 22.865], [7.669, 4.129, 20.311], [0.108, 7.311, 26.119], [0.571, 5.272, 19.258], [1.58, 7.312, 24.727], [4.063, 9.059, 26.494], [7.947, 9.06, 25.014], [1.192, 3.516, 22.538], [2.138, 7.11, 20.647], [6.831, 7.311, 24.726], [1.255, 9.058, 26.544], [3.652, 5.776, 21.39], [9.312, 9.062, 26.489], [4.061, 5.564, 26.499], [0.14, 9.569, 22.007], [5.872, 8.865, 14.781], [5.555, 2.034, 21.853], [9.93, 1.284, 13.806], [8.657, 0.806, 20.504], [10.112, 4.982, 16.265], [3.421, 4.958, 11.841], [5.19, 0.63, 20.885], [7.695, 8.242, 14.513], [1.976, 6.174, 14.965], [1.294, 1.577, 20.56], [1.446, 4.527, 15.805], [5.007, 7.107, 22.014], [3.23, 7.649, 17.224], [3.345, 8.544, 14.193], [2.491, 4.024, 20.889], [4.619, 3.845, 15.299], [4.098, 5.952, 19.321], [5.505, 1.045, 19.286], [10.408, 10.076, 18.737], [8.902, 5.174, 12.297], [8.313, 10.202, 15.57], [2.419, 10.121, 16.332], [6.145, 9.786, 21.33], [2.693, 1.33, 16.512], [5.314, 9.636, 17.184], [6.008, 4.672, 15.732], [9.884, 0.116, 15.0], [7.192, 6.702, 13.399], [3.516, 0.263, 21.065], [4.798, 8.277, 17.98], [8.772, 7.281, 15.953], [9.935, 6.801, 21.584], [9.33, 0.859, 18.88]]}, "structure_after_r2SCAN": {"cell_angstrom": [10.5, 10.5, 32.0], "elements": "O O Si O O O O Si Si O O Si O O O Si O O Si Si Si O O Si O O O Si O O Si Si O O O O O Si Si O O O Si Si O O Si O O Si O O O O O O O O O Si O Si Si O O O O Si Si O O Si Hf O O O Hf Hf O O O Hf O Hf O Hf Hf O O Hf Hf O O O O Hf O O O O Hf Hf O Hf Hf O O O O O O O O O Hf Hf Hf Hf O O O O O Hf O O Hf O O O O Hf O O O Hf Hf O O O Hf O O O O O O O O O Tc Zr O O Zr O O O O O O O O O O O O Tc O Tc Tc O O Tc O O Tc", "tags": "100010111010110001101101111100110011101101010001000101011110010100001000112212121111212222222122211212122112112211121222122111111112122211221221111111111111111111111111111111111", "positions_angstrom": [[9.535, 2.315, 11.098], [0.514, 7.755, 8.247], [7.578, 5.099, 6.285], [5.448, 2.96, 7.64], [10.168, 10.173, 11.118], [6.96, 9.418, 6.068], [0.812, 7.522, 17.082], [7.361, 5.226, 12.873], [2.64, 0.542, 9.702], [1.35, 4.02, 5.701], [4.395, 2.58, 12.137], [0.034, 3.964, 6.685], [1.276, 1.343, 9.916], [4.821, 0.303, 13.267], [3.249, 5.728, 5.931], [6.077, 6.374, 8.539], [7.47, 6.648, 5.712], [9.854, 6.095, 9.96], [10.191, 1.132, 10.312], [3.808, 7.034, 6.695], [4.683, 4.026, 11.477], [6.121, 4.577, 12.056], [5.039, 7.69, 5.866], [8.916, 9.276, 11.558], [1.013, 6.152, 12.013], [8.396, 9.64, 13.058], [5.933, 0.82, 10.904], [4.948, 7.841, 10.799], [6.71, 7.757, 7.972], [0.316, 5.029, 7.877], [6.409, 10.169, 9.854], [4.615, 1.004, 11.825], [4.504, 6.445, 8.069], [2.979, 3.756, 7.772], [0.162, 1.23, 16.085], [3.316, 0.269, 11.166], [8.966, 6.354, 18.113], [4.164, 3.02, 8.596], [9.917, 6.246, 11.557], [9.403, 7.743, 11.861], [4.05, 3.232, 5.448], [1.96, 5.912, 9.631], [5.555, 2.891, 6.033], [9.885, 6.611, 16.802], [9.461, 0.794, 8.879], [3.743, 1.508, 9.005], [9.966, 0.881, 7.35], [5.177, 9.089, 9.791], [0.534, 10.145, 7.037], [2.902, 4.169, 6.181], [2.411, 9.718, 8.777], [5.885, 6.608, 10.176], [6.595, 4.036, 5.521], [2.466, 2.255, 17.81], [0.008, 2.388, 7.073], [7.715, 9.407, 10.47], [5.389, 8.39, 12.268], [3.392, 7.429, 11.049], [7.494, 7.144, 20.204], [0.559, 6.25, 8.888], [9.084, 4.483, 6.12], [4.89, 9.215, 13.578], [1.488, 8.949, 7.691], [4.675, 3.88, 9.874], [8.576, 0.774, 6.54], [6.12, 1.372, 5.858], [6.996, 5.216, 7.821], [7.029, 0.372, 6.794], [2.44, 6.114, 11.161], [2.605, 8.134, 6.805], [6.599, 0.377, 8.419], [6.583, 7.89, 6.348], [1.878, 0.902, 21.966], [2.154, 2.726, 15.089], [6.617, 6.037, 26.308], [1.698, 0.789, 24.502], [1.172, 8.076, 22.16], [2.809, 9.536, 24.784], [8.052, 1.326, 17.617], [9.475, 4.287, 24.304], [0.28, 2.138, 22.515], [7.025, 4.138, 21.993], [5.822, 6.548, 15.543], [1.469, 3.684, 19.279], [4.175, 2.539, 26.273], [9.457, 5.898, 20.07], [0.222, 0.786, 25.89], [4.228, 0.79, 24.308], [9.423, 2.538, 26.264], [2.812, 2.539, 24.793], [8.059, 6.036, 24.781], [9.422, 6.042, 26.26], [6.618, 9.532, 26.309], [2.739, 2.618, 22.7], [1.366, 2.537, 26.316], [5.474, 0.783, 25.893], [4.225, 4.286, 24.309], [2.513, 9.511, 22.669], [2.497, 4.95, 17.537], [6.944, 4.284, 24.502], [7.116, 7.852, 22.048], [5.472, 7.784, 25.887], [4.591, 9.166, 19.364], [5.473, 4.285, 25.894], [8.061, 2.536, 24.786], [10.486, 4.274, 20.862], [5.456, 5.054, 20.972], [1.695, 4.287, 24.503], [6.311, 4.653, 17.4], [7.148, 4.433, 14.424], [9.472, 7.786, 24.297], [6.945, 0.785, 24.499], [7.692, 5.971, 22.633], [10.212, 2.95, 18.295], [2.043, 8.392, 15.361], [0.22, 4.287, 25.892], [6.333, 5.818, 19.272], [2.809, 6.038, 24.787], [1.365, 6.039, 26.31], [9.477, 0.79, 24.302], [0.535, 9.481, 14.496], [4.223, 7.784, 24.303], [6.618, 2.533, 26.313], [2.252, 6.793, 18.514], [8.057, 2.542, 22.64], [8.093, 9.565, 22.645], [9.229, 0.824, 22.234], [6.284, 7.534, 17.854], [4.524, 1.791, 16.099], [2.25, 6.112, 22.651], [7.785, 4.548, 20.16], [0.22, 7.786, 25.884], [0.726, 5.726, 19.073], [1.692, 7.787, 24.492], [4.175, 9.534, 26.259], [8.059, 9.535, 24.779], [1.341, 4.0, 22.308], [2.278, 7.582, 20.452], [6.943, 7.786, 24.491], [1.367, 9.533, 26.309], [3.811, 6.292, 21.231], [9.424, 9.537, 26.254], [4.173, 6.039, 26.264], [0.255, 10.045, 21.742], [5.976, 8.977, 14.744], [5.686, 2.486, 21.596], [9.628, 1.464, 13.648], [8.764, 1.397, 20.256], [10.481, 5.202, 16.164], [3.406, 4.982, 11.838], [5.326, 1.121, 20.584], [7.777, 8.292, 14.382], [2.166, 6.488, 14.869], [1.544, 2.008, 20.271], [1.822, 4.798, 15.678], [5.217, 7.599, 21.786], [3.387, 8.052, 17.075], [3.442, 8.755, 14.111], [2.649, 4.516, 20.684], [4.353, 4.348, 15.305], [4.263, 6.421, 19.162], [5.464, 1.617, 18.98], [10.335, 10.547, 18.439], [8.882, 5.176, 12.282], [8.461, 10.197, 15.561], [2.519, 10.437, 16.162], [6.413, 10.343, 20.88], [2.879, 1.63, 16.265], [5.483, 10.036, 17.043], [5.922, 4.892, 15.695], [9.891, 0.344, 14.853], [7.162, 6.741, 13.315], [3.711, 0.616, 20.896], [4.966, 8.666, 17.814], [9.036, 7.371, 15.657], [10.056, 7.255, 21.345], [9.386, 1.421, 18.617]]}, "run_times": ["melt and quench of 2 cells with the learned potential PET-MAD, 64 runs (177 atoms): 2,389 to 5,946 s each on 4 vCPUs (AMD EPYC, Intel Xeon).", "r²SCAN relaxation, 128 runs (177 atoms): 175 to 1,146 s each on 16 vCPUs (AMD EPYC, Intel Xeon).", "HSE06 single point, 2 runs (177 atoms): 829 to 1,433 s each on 16 vCPUs (AMD EPYC, Intel Xeon)."]}